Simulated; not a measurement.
{"material": "amorphous SiO₂/largely crystalline HfO₂ with an oxide layer of 75% Mg and 25% V", "family": "dipole layers between amorphous silica and largely crystalline hafnia", "design": {"dopant": "V", "codopant": "Mg", "share": 75}, "added_cations_1e14_per_cm2": {"Mg": 5.44, "V": 1.81}, "method": "Learned potentials made this structure. NEP89 quenched the two films, and PET-MAD relaxed them, and then, with every mass set to 25 u, melted the middle of the stack at 5000 K, held it at 3200 K for 4.5 ps, cooled it to 1400 K in 9 ps and then to 100 K, and relaxed it. r²SCAN at 500 eV (PAW, Γ point, dipole correction) then relaxed it for up to 12 steps, towards 0.12 eV/Å. Atoms tagged 0 stayed where the potentials put them, and those tagged 2 moved as one body. The undoped stacks' and crystalline oxides' values were calculated beforehand in the DFT code, with the same PAW files. A threshold shift is the vacuum step of a blank, which is the same stack with a layer of HfO₂, less this stack's.", "check_against_measurements": "This method missed its check: for six elements, differences between mean shifts were 0.32 V off, where 0.25 was allowed and predicting no change gives 0.44. That supports a large change's direction, and not its size. The other quantities are unchecked. No measured shift was compared for V.", "limits": "There is no silicon channel, gate metal or fixed charge, and the layer was put at the interface by hand. The potentials have no explicit long-range electrostatics. PET-MAD's energies favour large dipoles more than r²SCAN's do, so it probably exaggerates differences between layers. The slab's free faces can set its gap. The melt's height is fixed by an assumed volume for each oxide, which the added thickness mostly repeats.", "note": "This is one small glass. Its step scatters from glass to glass by 0.6 to 1.2 V, depending on the layer, so only the mean of many is a prediction. A state's shares are as the DFT code divides it among the atoms, and another division would give other shares.", "zero_of_the_shifts": "The blank only adds HfO₂ to HfO₂, which should shift nothing, yet its vacuum step lies 0.26 ± 0.05 V from that of the stack with no layer, for an unknown cause. So the zero of these shifts is unsure by about that much, and those from the blank were mostly more negative than the measured ones.", "threshold_shift_of_all_cells_V": {"mean": -0.298, "standard_error": 0.081, "cells": 127, "mean_from_the_stack_with_no_layer": -0.029}, "r2SCAN": {"vacuum_step_hafnia_less_silica_eV": -1.883, "slab_gap_eV": 2.199, "highest_filled_state_shares": {"O": 0.94, "Si": 0.04, "Hf": 0.0, "Mg": 0.02, "V": 0.0}, "lowest_empty_state_shares": {"O": 0.24, "Si": 0.01, "Hf": 0.04, "Mg": 0.0, "V": 0.71}, "threshold_shift_V": -0.062, "largest_force_left_eV_per_angstrom": 0.116, "dopants": {"Mg": {"effective_coordination_number": 4.24, "oxygen_bond_angstrom": 2.0, "share_of_its_oxygens_on_Si": 0.25, "share_of_its_oxygens_on_Hf": 0.7}, "V": {"effective_coordination_number": 3.7, "oxygen_bond_angstrom": 1.714, "share_of_its_oxygens_on_Si": 0.25, "share_of_its_oxygens_on_Hf": 0.38}}, "Si_O_Si_bridges": 44, "oxygens_on_one_Si": 8, "O_O_bonds": 0}, "structure_from_the_learned_potentials": {"cell_angstrom": [10.5, 10.5, 29.0], "elements": "O O O O O Si Si O Si Si Si Si O O O O O O Si O O O Si O Si Si O Si Si O O O O O O Si O O O O Si O O O O Si Si Si O O O Si Si Si O O O O O O O Si O O O Si O O Si Si O O Hf Hf O Hf Hf O Hf O O O O O Hf O O O O Hf O O Hf Hf Hf Hf Hf O Hf O O Hf Hf O O O O O O O O Hf O O Hf O Hf O O O O O Hf O O Hf O O O O O Hf O O O O Hf O Hf O O O Hf O Mg O O Mg O O O O V Mg O V O Mg O Mg Mg O O", "tags": "1110001010101101001111000100110001011100111010110101001111011100011100002121211222111211111221211111222121112222222222212111111221222111211212221111111111111111111", "positions_angstrom": [[7.086, 0.678, 9.742], [1.198, 7.839, 9.95], [4.51, 8.948, 15.403], [3.056, 2.138, 5.508], [9.836, 2.84, 7.8], [6.588, 8.017, 8.757], [8.799, 7.811, 13.854], [6.633, 6.939, 7.553], [2.726, 8.245, 9.56], [5.746, 5.693, 7.065], [7.044, 3.73, 12.395], [9.728, 3.36, 6.246], [9.106, 10.012, 10.81], [3.862, 6.62, 17.789], [7.892, 8.933, 8.603], [1.93, 3.005, 11.849], [4.562, 0.267, 6.675], [6.863, 2.815, 7.741], [7.917, 6.406, 11.133], [9.925, 2.753, 12.093], [6.846, 2.188, 11.909], [6.813, 7.194, 10.188], [1.737, 2.535, 6.341], [1.404, 1.349, 7.418], [3.181, 6.99, 6.921], [0.444, 6.403, 10.144], [0.522, 5.616, 8.75], [4.098, 9.515, 7.542], [9.708, 10.25, 12.297], [4.299, 4.117, 15.244], [2.936, 9.624, 8.693], [5.341, 8.984, 8.431], [10.031, 4.957, 6.371], [0.674, 0.501, 12.132], [1.696, 6.51, 6.52], [0.719, 2.0, 11.455], [3.508, 8.548, 10.928], [4.652, 1.573, 15.389], [3.284, 7.019, 8.555], [5.412, 4.876, 8.426], [4.534, 4.973, 13.861], [0.596, 1.797, 9.872], [7.553, 4.806, 11.274], [1.871, 3.975, 7.11], [5.692, 4.325, 12.995], [6.883, 3.196, 6.146], [1.763, 4.543, 12.428], [9.209, 2.337, 13.504], [3.531, 8.483, 6.419], [10.09, 2.392, 14.892], [0.426, 2.668, 5.386], [4.356, 9.567, 11.886], [5.512, 3.273, 8.541], [0.095, 1.511, 8.373], [9.381, 6.61, 10.47], [8.073, 6.897, 12.688], [1.195, 5.541, 11.292], [9.821, 8.848, 13.08], [6.562, 4.777, 6.016], [4.798, 0.478, 11.164], [8.856, 0.751, 13.285], [8.387, 10.268, 9.368], [9.449, 0.382, 8.275], [4.343, 6.039, 6.341], [8.344, 2.953, 5.538], [6.034, 1.423, 10.734], [5.396, 2.73, 10.018], [5.639, 8.851, 12.401], [0.892, 5.282, 7.211], [4.426, 1.811, 6.299], [4.299, 2.592, 7.722], [5.72, 2.302, 5.451], [7.375, 1.799, 23.184], [0.338, 2.732, 19.406], [2.122, 0.656, 23.604], [0.439, 8.023, 19.495], [3.874, 1.806, 23.184], [7.186, 9.436, 17.918], [8.899, 0.282, 18.175], [2.119, 5.909, 23.612], [0.371, 3.059, 21.605], [9.122, 8.349, 23.553], [5.654, 9.451, 19.967], [0.328, 1.21, 17.83], [3.859, 2.803, 19.516], [5.626, 0.655, 23.607], [5.556, 1.636, 19.78], [0.919, 8.977, 17.764], [2.135, 8.053, 14.984], [7.293, 2.904, 19.471], [4.853, 6.424, 14.456], [0.369, 5.584, 21.797], [3.869, 7.059, 23.182], [2.151, 0.07, 18.195], [9.122, 9.717, 22.075], [2.192, 5.477, 18.246], [7.409, 8.025, 19.45], [5.529, 4.137, 19.971], [0.795, 4.023, 15.595], [7.34, 4.375, 18.089], [9.119, 5.907, 23.614], [0.371, 1.802, 23.185], [5.623, 9.72, 22.079], [9.189, 4.198, 19.952], [5.621, 5.911, 23.611], [2.081, 9.467, 19.953], [3.848, 4.004, 17.846], [2.06, 4.172, 19.842], [7.374, 0.334, 21.786], [5.621, 3.097, 23.559], [9.123, 3.094, 23.567], [2.121, 9.723, 22.075], [2.118, 8.35, 23.547], [0.371, 8.31, 21.594], [7.372, 7.056, 23.184], [0.371, 0.337, 21.789], [9.121, 4.466, 22.092], [7.381, 3.057, 21.606], [5.618, 8.352, 23.553], [9.085, 1.754, 19.65], [3.872, 8.311, 21.595], [0.34, 6.54, 17.985], [9.069, 5.497, 18.391], [2.203, 6.908, 19.708], [2.102, 1.645, 19.591], [5.592, 0.219, 18.362], [7.873, 6.98, 17.686], [7.376, 8.306, 21.597], [3.871, 5.583, 21.798], [3.929, 1.486, 17.795], [3.875, 0.337, 21.791], [5.622, 4.471, 22.089], [2.124, 3.097, 23.559], [3.222, 5.014, 12.928], [0.18, 4.021, 17.683], [5.723, 6.937, 19.538], [0.37, 7.058, 23.181], [9.198, 9.448, 19.733], [3.978, 7.993, 19.469], [9.12, 0.65, 23.605], [9.13, 6.89, 19.875], [7.374, 5.583, 21.798], [2.119, 4.47, 22.088], [3.874, 3.059, 21.602], [3.559, 6.874, 15.838], [7.236, 1.472, 17.916], [1.912, 5.61, 16.17], [0.238, 0.743, 15.816], [3.304, 9.95, 13.156], [2.134, 0.035, 15.917], [9.6, 7.17, 15.12], [8.065, 3.471, 13.65], [3.039, 9.494, 14.83], [5.538, 5.343, 18.364], [2.147, 2.627, 15.829], [3.855, 2.69, 16.194], [7.538, 8.498, 14.599], [0.639, 7.604, 16.219], [0.808, 4.59, 13.732], [8.154, 8.442, 16.383], [5.806, 8.055, 14.046], [3.93, 9.454, 18.072], [9.328, 10.045, 16.387]]}, "structure_after_r2SCAN": {"cell_angstrom": [10.5, 10.5, 29.0], "elements": "O O O O O Si Si O Si Si Si Si O O O O O O Si O O O Si O Si Si O Si Si O O O O O O Si O O O O Si O O O O Si Si Si O O O Si Si Si O O O O O O O Si O O O Si O O Si Si O O Hf Hf O Hf Hf O Hf O O O O O Hf O O O O Hf O O Hf Hf Hf Hf Hf O Hf O O Hf Hf O O O O O O O O Hf O O Hf O Hf O O O O O Hf O O Hf O O O O O Hf O O O O Hf O Hf O O O Hf O Mg O O Mg O O O O V Mg O V O Mg O Mg Mg O O", "tags": "1110001010101101001111000100110001011100111010110101001111011100011100002121211222111211111221211111222121112222222222212111111221222111211212221111111111111111111", "positions_angstrom": [[7.068, 0.69, 9.68], [1.206, 7.858, 9.948], [4.579, 9.014, 15.29], [3.056, 2.138, 5.508], [9.836, 2.84, 7.8], [6.588, 8.017, 8.757], [8.821, 7.778, 13.763], [6.633, 6.939, 7.553], [2.734, 8.242, 9.55], [5.746, 5.693, 7.065], [7.075, 3.702, 12.33], [9.728, 3.36, 6.246], [9.089, 10.056, 10.791], [3.902, 6.668, 17.631], [7.892, 8.933, 8.603], [1.939, 2.992, 11.821], [4.562, 0.267, 6.675], [6.863, 2.815, 7.741], [7.937, 6.369, 11.087], [9.924, 2.724, 12.051], [6.879, 2.148, 11.872], [6.824, 7.166, 10.17], [1.737, 2.535, 6.341], [1.404, 1.349, 7.418], [3.181, 6.99, 6.921], [0.46, 6.418, 10.125], [0.522, 5.616, 8.75], [4.098, 9.515, 7.542], [9.724, 10.237, 12.263], [4.395, 4.254, 15.203], [2.936, 9.624, 8.693], [5.341, 8.984, 8.431], [10.031, 4.957, 6.371], [0.695, 0.485, 12.117], [1.696, 6.51, 6.52], [0.735, 1.983, 11.435], [3.558, 8.518, 10.9], [4.718, 1.678, 15.191], [3.284, 7.019, 8.555], [5.412, 4.876, 8.426], [4.589, 5.01, 13.753], [0.614, 1.784, 9.86], [7.611, 4.759, 11.207], [1.871, 3.975, 7.11], [5.718, 4.318, 12.886], [6.883, 3.196, 6.146], [1.79, 4.542, 12.361], [9.22, 2.323, 13.468], [3.531, 8.483, 6.419], [10.124, 2.414, 14.832], [0.426, 2.668, 5.386], [4.395, 9.602, 11.787], [5.512, 3.273, 8.541], [0.095, 1.511, 8.373], [9.405, 6.622, 10.464], [8.064, 6.842, 12.646], [1.249, 5.546, 11.232], [9.842, 8.804, 12.98], [6.562, 4.777, 6.016], [4.756, 0.519, 11.05], [8.895, 0.727, 13.284], [8.376, 10.28, 9.346], [9.449, 0.382, 8.275], [4.343, 6.039, 6.341], [8.344, 2.953, 5.538], [6.035, 1.433, 10.685], [5.41, 2.776, 10.032], [5.734, 8.975, 12.282], [0.892, 5.282, 7.211], [4.426, 1.811, 6.299], [4.299, 2.592, 7.722], [5.72, 2.302, 5.451], [7.413, 1.8, 23.02], [0.384, 2.746, 19.25], [2.16, 0.656, 23.439], [0.478, 8.044, 19.335], [3.912, 1.807, 23.019], [7.23, 9.47, 17.771], [8.939, 0.308, 18.027], [2.157, 5.91, 23.447], [0.41, 3.06, 21.441], [9.16, 8.35, 23.388], [5.698, 9.467, 19.801], [0.375, 1.239, 17.682], [3.903, 2.823, 19.36], [5.665, 0.656, 23.442], [5.599, 1.649, 19.622], [0.981, 8.995, 17.604], [2.199, 8.094, 14.859], [7.34, 2.921, 19.303], [4.892, 6.502, 14.258], [0.408, 5.585, 21.632], [3.908, 7.06, 23.017], [2.195, 0.095, 18.044], [9.161, 9.718, 21.91], [2.243, 5.507, 18.105], [7.438, 8.043, 19.297], [5.573, 4.154, 19.806], [0.82, 4.056, 15.484], [7.385, 4.392, 17.928], [9.158, 5.908, 23.45], [0.409, 1.803, 23.02], [5.662, 9.721, 21.914], [9.227, 4.21, 19.79], [5.66, 5.912, 23.446], [2.113, 9.485, 19.795], [3.876, 4.05, 17.719], [2.094, 4.189, 19.693], [7.413, 0.335, 21.622], [5.66, 3.098, 23.394], [9.161, 3.095, 23.402], [2.159, 9.724, 21.911], [2.157, 8.351, 23.383], [0.409, 8.311, 21.43], [7.411, 7.057, 23.019], [0.409, 0.338, 21.624], [9.16, 4.467, 21.927], [7.42, 3.058, 21.441], [5.656, 8.352, 23.389], [9.13, 1.767, 19.498], [3.911, 8.312, 21.431], [0.373, 6.564, 17.852], [9.105, 5.522, 18.246], [2.247, 6.929, 19.557], [2.159, 1.661, 19.436], [5.637, 0.25, 18.2], [7.9, 7.004, 17.547], [7.415, 8.307, 21.432], [3.909, 5.584, 21.634], [3.986, 1.539, 17.613], [3.914, 0.338, 21.626], [5.66, 4.472, 21.924], [2.162, 3.098, 23.394], [3.25, 4.991, 12.864], [0.222, 4.044, 17.546], [5.757, 6.952, 19.387], [0.408, 7.059, 23.016], [9.243, 9.462, 19.57], [4.02, 8.018, 19.305], [9.159, 0.651, 23.44], [9.154, 6.9, 19.732], [7.412, 5.584, 21.633], [2.157, 4.471, 21.923], [3.912, 3.06, 21.437], [3.599, 6.874, 15.672], [7.282, 1.508, 17.756], [1.937, 5.662, 16.036], [0.288, 0.742, 15.679], [3.343, 9.982, 13.051], [2.202, 0.096, 15.781], [9.631, 7.141, 15.024], [8.067, 3.448, 13.61], [3.1, 9.536, 14.717], [5.587, 5.365, 18.198], [2.231, 2.717, 15.642], [3.926, 2.756, 16.052], [7.585, 8.517, 14.492], [0.698, 7.591, 16.073], [0.8, 4.621, 13.633], [8.208, 8.466, 16.262], [5.851, 8.134, 13.912], [3.972, 9.498, 17.926], [9.391, 10.048, 16.259]]}, "run_times": ["melt and quench of 2 cells with the learned potential PET-MAD, 64 runs (163 atoms): 3,228 to 6,364 s each on 4 vCPUs (AMD EPYC, Intel Xeon).", "r²SCAN relaxation, 128 runs (163 atoms): 107 to 753 s each on 16 vCPUs (AMD EPYC, Intel Xeon).", "HSE06 single point, 4 runs (163 atoms): 547 to 902 s each on 16 vCPUs (AMD EPYC, Intel Xeon)."]}